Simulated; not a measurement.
{"formula": "Mg2SnGeN4", "space_group": "Pmn2_1", "property": "point defect", "of": {"defect": "Ni on Sn's site"}, "method": {"name": "HSE06 supercell at one k-point, with the atoms held where r²SCAN left them after a search in PBEsol, and corrected for its size", "program": "VASP 6.6.1, with our DFT code for the band gap and the permittivities, and pydefect 0.10.1 for the correction", "known_error": "Twelve levels of V to Ni in five semiconductors, none an oxide or halide, lay 0.2 eV too near the valence band on average and up to 0.75."}, "notes": ["Charges from +2 to −4 were calculated, in a supercell of 64 atoms whose images lie 10.3 Å apart. There, at one mean-value k-point, away from Γ, VASP relaxed 35 defect structures with PBEsol, and then, with r²SCAN, the best at each charge that the defect held. A relaxation stops, often at its first step in the second functional, once it is predicted to gain under 4 meV more in the first or 8 meV in the second, and that gain is counted. One that runs out of steps may have up to 50 meV left. The size correction (after Kumagai and Oba) uses a static permittivity of 7.9 to 9.9 by axis.", "VASP then ran HSE06 on six of the defect's structures and on the perfect cell, with the atoms held. Those are the states that were stable in r²SCAN or might become so, with any other spin that lay lowest in PBEsol but that neither of the two could hold, and the hybrid hasn't tested any other charge. The valence-band top is the perfect cell's highest level, moved by r²SCAN's step from its k-point to the true top, and the gap of 2.7 eV is HSE06's by our DFT code. These values leave out spin–orbit coupling, which hardly changes the ground state's gap.", "Only the nearest neighbours are listed, so longer bonds may be left out.", "The remaining notes are on the crystal's structure and ground state.", "The gap in r²SCAN is typically 20 to 30% too narrow, by our tests."], "caution": "Some of these results are doubtful; see the notes after them.", "structure": {"cell": {"a": 6.532, "b": 5.856, "c": 5.329}, "sites": [["Mg", "4b", 0.249, 0.1658, 0], ["Sn", "2a", 0, 0.3462, 0.4962], ["Ge", "2a", 0, 0.6665, 0.9935], ["N", "2a", 0, 0.364, 0.1066], ["N", "2a", 0, 0.6693, 0.6445], ["N", "4b", 0.2337, 0.824, 0.1063]], "relaxed_in": "r²SCAN", "starting_structure": "a calculated one from the Alexandria database"}, "values": {"host_band_gap_eV": 2.73, "stable_charges": [1, 0, -1, -2], "transition_levels": [{"charges": "+1/0", "above_valence_band_eV": 0.18, "below_conduction_band_eV": 2.55}, {"charges": "0/-1", "above_valence_band_eV": 0.94, "below_conduction_band_eV": 1.79}, {"charges": "-1/-2", "above_valence_band_eV": 2.65, "below_conduction_band_eV": 0.09}]}, "ground_state": {"method": "r²SCAN", "program": "our DFT code", "energy_above_hull_meV_per_atom": 19, "magnetic_order": "none"}, "notes_on_the_results": {"notes": ["As the Fermi level rises through the gap, the defect's charge goes from +1 to 0, then −1, then −2. (+1/0) lies 0.18 eV above the valence-band top and 2.55 eV below the conduction-band bottom. (0/−1) lies 0.94 eV above the valence-band top and 1.79 eV below the conduction-band bottom. (−1/−2) lies 2.65 eV above the valence-band top and 0.09 eV below the conduction-band bottom.", "Counting from the valence-band top, the study from r²SCAN's energies, in the same gap, has (+2/+1) at 0.32 eV; (+1/0) at 0.64 eV; (0/−1) at 1.45 eV.", "At a charge of −2, with two unpaired electrons and 89% of the atoms' spin on one Ni, it has 4 N at 2.01 to 2.07 Å, where Sn had 4 N at 2.05 to 2.09 Å. At a charge of −1, with three unpaired electrons and 70% of the atoms' spin on one Ni, it has 4 N at 1.94 to 2.00 Å, where Sn had 4 N at 2.05 to 2.09 Å. At a charge of 0, with four unpaired electrons and 55% of the atoms' spin on one Ni, it has 4 N at 1.90 to 1.96 Å, where Sn had 4 N at 2.05 to 2.09 Å. At a charge of +1, with three unpaired electrons and 56% of the atoms' spin on one Ni, it has 4 N at 1.86 to 1.93 Å, where Sn had 4 N at 2.05 to 2.09 Å.", "In HSE06 some of the charge is in a band at a charge of −4, so that state is left out.", "Where Ni has a partly filled d or f shell, its levels are less sure, since its structures and spins come from semilocal functionals, and a hybrid too can misplace such a shell. That near the conduction-band bottom, and at so high a charge, (−1/−2) may not lie in the gap at all, given the error of the correction for the cell's size.", "In r²SCAN another spin lay about as low at a charge of +2 and +1. The hybrid may not have been run with that spin, so such a charge may be more stable than it seems here.", "HSE06 often makes so wide a gap too narrow, by a few tenths of an eV or, in the widest, by over 2 eV, so levels may lie further from one edge or both than is given, and one just inside the true gap may be missed."]}, "run_times": {"this_property": ["Our DFT code, r²SCAN single point (16 atoms, 48 k-points): 11 s on 4 vCPUs (AMD EPYC).", "Our DFT code, HSE06 single point with band energies (16 atoms, 54 k-points, bands at 2 k-points): 1.7 min on 16 vCPUs (AMD EPYC).", "Our DFT code, r²SCAN single point with band energies (16 atoms, 108 k-points, bands at 4 k-points): 14 s on 4 vCPUs (AMD EPYC).", "Our DFT code, r²SCAN DFPT Γ-point phonons, permittivity and Born charges with their ground state (16 atoms, 72 k-points, further k-points of its own for the field's response): 74 s on 16 vCPUs (AMD EPYC).", "pydefect, finite-size charge corrections, 44 runs: 2 to 4 s each on 4 vCPUs (Intel Xeon), summing to 97 s.", "Its runs, timed or not, include those on the perfect crystal, and the semilocal search for the defect's structures."]}}